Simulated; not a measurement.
{"conductor": "MoSi2 (C11b)", "space_group": "I4/mmm (139)", "shape": "a free-standing wire along [100]", "atoms_in_the_bare_cut's_repeat": "Mo4Si8", "nominal_diameter_nm_at_r²SCAN's_lattice": 0.8, "series": ["The wires of MoSi2 (C11b) along [100]", "Conductors' bare wires of about 0.8 nm in diameter"], "about": "The ballistic conductance counts the channels that are open along the current, with the atoms at rest. It's the most that this perfect periodic structure could pass, with ideal contacts, and isn't a resistivity: a real line conducts far less once it's longer than a mean free path, and roughness can scatter its surface's states most.", "method": "Plane-wave PAW DFT in VASP, in r²SCAN, PBEsol, RPBE and PBEsol+SOC, at 450 eV, with the datasets Si and Mo_pv, about 11 Å of vacuum and no dipole correction. The structure is r²SCAN's, and in PBEsol and RPBE it's scaled evenly to that method's own bulk volume, without being relaxed again. PBEsol+SOC adds spin–orbit coupling to PBEsol's converged potential, without further self-consistency. The self-consistent run, which gives the work function, has a Gaussian smearing of 0.06 eV, and k-points that span 60 Å or more. In its fixed potential we took the bands and their slopes at 100 k-points in r²SCAN, on a mesh that is 4 times as fine near the Fermi level. Our own script then continued each level linearly across its cell of that mesh, found the chemical potential at 300 K, and averaged the number of open channels over the electrons' energies. The bulk's values are calculated likewise, along the same direction. The nominal diameter and cross-section are those of a cylinder that holds the conductor's atoms at the bulk's mean volume for an atom. The excess energy is at 0 K, over as much of the bulk crystal as its atoms make. 1 fΩ m² is 10⁻¹⁵ Ω m², and one quantum is 77.5 µS.", "structure_found_by": "Of the round cuts of about this diameter through the crystal, we took the one that breaks the fewest bonds for its girth and keeps near the formula, by a count of bonds and not by DFT. It keeps r²SCAN's bulk lattice along its axis, in the shortest repeat. PBEsol relaxed all its atoms, both as cut and from a shaken start with no symmetry. The shaken one ended no lower, to within 5 meV, so r²SCAN then relaxed the other. Longer repeats and other packings weren't searched, so it needn't be the lowest form, and a real wire might reconstruct or break up. r²SCAN's relaxation has 0.1 eV of smearing, and k-points that span 40 Å or more. With those it also tried a start with parallel moments and one with mixed signs. No moment of 0.1 μB stayed that lowers the cell by 3 meV, so the final runs start with no spin. r²SCAN was also searched again with its final run's settings, from parallel and mixed moments, and the lowest settled state is taken if it's over 3 meV lower, in that method alone and with no further relaxation.", "tests": "Our sums gave free electrons' exact conductance within 1% in one, two and three dimensions, but they can miscount at a node or a small gap, usually upwards, unless the mesh there is very fine. Several metals' bulk conductances are within about 1% of those that a second code, our DFT code, gave by another method, and CoSi's and CuAl2's within 3%. A finer mesh moved most tested bulks' by at most about 1%. In six wires, of Cu, Ru, Mo, NiAl, CoSi and NbAs, a cutoff of 600 eV, 5 Å more vacuum or denser k-points in the self-consistent run moved r²SCAN's conductance by at most 1.3%, its excess energy by 0.2% and its work function by 0.09 eV (2%). Two other settings matter more. ", "lab_check": "The conductance hasn't been checked against measurements. The work functions missed our check, on 24 clean faces of ten elements, in films of 1.5 nm or more, against Derry, Kern and Worth's recommended values (as arXiv:1902.07811 quotes them). On average r²SCAN's were 0.28 eV (5.9%) off, PBEsol's 0.20 eV (4.2%) and RPBE's 0.41 eV (8.7%), mostly too low, where our mark was 5%. Their changes between faces were 38 to 43% off, against a mark of 35%, though about 89% had the right sign.", "doubts": ["Some of these results are doubtful; see the notes after them."], "results": {"r²SCAN": {"ballistic_conductance_along": {"[100]": {"in_quanta_of_2e2_over_h": 3.16, "per_area_of_the_cross_section_per_fOhm_m2": 0.488, "the_bulk's_per_fOhm_m2": 0.108, "over_the_bulk's": 4.51, "quanta_with_the_chemical_potential_shifted_by_eV": {"-0.2": 4.37, "-0.1": 3.34, "+0.1": 3.49, "+0.2": 3.84}, "conductivity_over_the_bulk's_if_all_states_had_one_lifetime": 1.81}}, "the_bulk's_density_of_states": 0.0679, "work_function_eV": 4.63, "excess_energy_eV_per_atom": 1.114, "excess_energy_per_nominal_surface_J_m2": 2.66, "another_state_of_the_spins": {"from": "larger starting moments", "the_cell's_energy_over_the_state_above_eV": -0.002, "moments_muB": {"least": 0.0, "most": 0.18, "sum": 0.26}}}, "PBEsol": {"lengths_scaled_by": 0.9975, "ballistic_conductance_along": {"[100]": {"in_quanta_of_2e2_over_h": 3.32, "per_area_of_the_cross_section_per_fOhm_m2": 0.517, "the_bulk's_per_fOhm_m2": 0.118, "over_the_bulk's": 4.39, "quanta_with_the_chemical_potential_shifted_by_eV": {"-0.2": 4.26, "-0.1": 3.5, "+0.1": 3.24, "+0.2": 3.91}, "conductivity_over_the_bulk's_if_all_states_had_one_lifetime": 1.72}}, "density_of_states_at_the_chemical_potential_per_eV_and_atom_of_the_conductor": 0.728, "the_bulk's_density_of_states": 0.0801, "work_function_eV": 4.61, "excess_energy_eV_per_atom": 1.184, "excess_energy_per_nominal_surface_J_m2": 2.85}, "RPBE": {"lengths_scaled_by": 1.0085, "ballistic_conductance_along": {"[100]": {"in_quanta_of_2e2_over_h": 3.6, "per_area_of_the_cross_section_per_fOhm_m2": 0.547, "the_bulk's_per_fOhm_m2": 0.112, "over_the_bulk's": 4.9, "quanta_with_the_chemical_potential_shifted_by_eV": {"-0.2": 4.17, "-0.1": 3.77, "+0.1": 3.15, "+0.2": 4.08}, "conductivity_over_the_bulk's_if_all_states_had_one_lifetime": 1.92}}, "density_of_states_at_the_chemical_potential_per_eV_and_atom_of_the_conductor": 0.804, "the_bulk's_density_of_states": 0.0802, "work_function_eV": 4.48, "excess_energy_eV_per_atom": 0.984, "excess_energy_per_nominal_surface_J_m2": 2.31}, "PBEsol+SOC": {"lengths_scaled_by": 0.9975, "ballistic_conductance_along": {"[100]": {"in_quanta_of_2e2_over_h": 3.34, "per_area_of_the_cross_section_per_fOhm_m2": 0.519, "the_bulk's_per_fOhm_m2": 0.117, "over_the_bulk's": 4.43, "quanta_with_the_chemical_potential_shifted_by_eV": {"-0.2": 4.13, "-0.1": 3.32, "+0.1": 3.23, "+0.2": 3.85}, "conductivity_over_the_bulk's_if_all_states_had_one_lifetime": 1.75}}, "density_of_states_at_the_chemical_potential_per_eV_and_atom_of_the_conductor": 0.739, "the_bulk's_density_of_states": 0.08}}, "agreement_on_the_conductance_per_area": {"[100]": {"range_across_methods_as_percent_of_their_mean": 11, "it_is": "above the bulk's in every method"}}, "inside_the_wire": {"about": "In r²SCAN. The shares of the conductance along [100] weigh each state by its projections on the atoms' spheres, which favour d orbitals.", "a_bond_joins_atoms_of_the_ideal_cut_within_A": 3.13, "percent_of_the_bulk's_bonds_lost": 35, "mean_change_in_a_bond's_length_percent": -2.2, "widest_distance_across_between_nuclei_A": 6.7, "percent_of_atoms_that_lost_a_bond": 83, "percent_of_the_conductance_on_those": 98}, "structure_in_r²SCAN": {"repeat_A": [[3.2033, 0.0, 0.0]], "currents'_directions": {"[100]": [1.0, 0.0, 0.0]}, "atoms_A": [["Si", 1.602, 5.947, 7.484], ["Si", 0.0, 4.261, 8.621], ["Mo", 0.0, 4.429, 6.1], ["Si", 1.602, 2.533, 7.401], ["Mo", 1.602, 5.841, 9.981], ["Si", 0.0, 7.394, 8.744], ["Mo", 0.0, 7.411, 6.276], ["Si", 1.602, 6.054, 4.99], ["Mo", 1.602, 2.767, 9.938], ["Si", 0.0, 4.292, 11.129], ["Si", 1.602, 2.45, 5.115], ["Si", 0.0, 1.221, 8.791]]}, "notes_on_the_results": {"doubts": ["In r²SCAN two starts ended in different states of the spins. "]}, "run_times": ["r²SCAN relaxation of a bulk crystal, in VASP, 2 runs (3 atoms): 66 to 120 s each on 16 vCPUs (AMD EPYC).", "r²SCAN bands of a bulk crystal, in VASP (3 atoms): 1,870 s on 32 vCPUs (AMD EPYC).", "PBEsol relaxation of a bulk crystal, in VASP, 2 runs (3 atoms): 22 to 82 s each on 16 vCPUs (AMD EPYC).", "PBEsol bands of a bulk crystal, in VASP (3 atoms): 636 s on 32 vCPUs (AMD EPYC).", "RPBE relaxation of a bulk crystal, in VASP, 2 runs (3 atoms): 21 to 88 s each on 16 vCPUs (AMD EPYC).", "RPBE bands of a bulk crystal, in VASP (3 atoms): 575 s on 32 vCPUs (AMD EPYC).", "PBEsol bands with spin–orbit coupling of a bulk crystal, in VASP (3 atoms): 6,465 s on 32 vCPUs (AMD EPYC).", "PBEsol relaxation of a wire, in VASP, 2 runs (12 atoms): 255 to 1,065 s each on 16 vCPUs (AMD EPYC).", "r²SCAN relaxation of a wire, in VASP (12 atoms): 175 s on 16 vCPUs (AMD EPYC).", "r²SCAN single point of a wire, in VASP, 4 runs (12 atoms): 407 to 992 s each on 16 vCPUs (AMD EPYC, Intel Xeon).", "r²SCAN bands of a wire, in VASP (12 atoms): 1,453 s on 16 vCPUs (Intel Xeon).", "r²SCAN single point of a bulk crystal, in VASP (3 atoms): 212 s on 16 vCPUs (AMD EPYC).", "PBEsol bands of a wire, in VASP (12 atoms): 949 s on 16 vCPUs (AMD EPYC).", "PBEsol single point of a bulk crystal, in VASP (3 atoms): 112 s on 16 vCPUs (AMD EPYC).", "RPBE bands of a wire, in VASP (12 atoms): 655 s on 16 vCPUs (AMD EPYC).", "RPBE single point of a bulk crystal, in VASP (3 atoms): 114 s on 16 vCPUs (AMD EPYC).", "PBEsol bands with spin–orbit coupling of a wire, in VASP (12 atoms): 3,155 s on 16 vCPUs (AMD EPYC)."]}